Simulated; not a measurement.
{"property": "capture of carriers at a defect's level", "host": "monoclinic HfO₂", "formula": "HfO2", "space_group": "P2_1/c", "defect": "Ca on a site of Hf next to Ti on a site of Hf", "symbol": "Ca_Hf–Ti_Hf", "level": "(-1/-2)", "series": ["Capture at the levels of Ca_Hf–Ti_Hf in monoclinic HfO₂", "Capture at the (-1/-2) level of Ca_Hf in monoclinic HfO₂, alone and with a neighbouring defect", "Capture at the (-1/-2) level of Ti_Hf in monoclinic HfO₂, alone and with a neighbouring defect"], "method": "Every value is calculated by DFT, and not measured, in our plane-wave PAW DFT code. Each is under its method's name: the screened hybrid HSE06; DD-r²SCAN, which is r²SCAN with a share of 1/ε∞ = 0.22 of unscreened exact exchange; the middle-range hybrid HISS; or plain r²SCAN, whose gap is too narrow. The cell has 144 sites, on r²SCAN's lattice, with one mean-value k-point and smooth cutoffs centred on 510 eV (HSE06 and HISS) and 540 eV (DD-r²SCAN and r²SCAN). Each charge's start came from a search of many sites, shapes and spins in r²SCAN and HSE06, on an earlier build. HSE06 relaxed those starts. To find two states that a downhill path joins, one charge's structure is then given the other charge and relaxed. Each method relaxed both states at those spins, and followed each along the line through the minima, with closed shells kept unpolarised. Lower electronic states were searched for at both minima's structures, and not at the other points. The points take a looser SCF tolerance than the default, which moved a test's energy by under 0.2 meV. Where the carrier leaves its orbital on the defect, the difference of the two curves is extended as a straight line. Levels have Kumagai and Oba's correction (Phys. Rev. B 89, 195205), and count from that method's own band edges. The ions beyond the cell are added, as a second vibration that a point charge displaces, to the relaxation energies, Huang–Rhys factors, light, barriers and cross-sections. Cross-sections follow Alkauskas, Yan and Van de Walle (Phys. Rev. B 90, 075202), on each method's anharmonic curves. All take HSE06's electron–phonon coupling with the bands within 26 meV of the edge, uncorrected for the cell's charge, and a point charge's Sommerfeld factor at HSE06's harmonic mean mass. That analysis is by our own code. There is no spin–orbit coupling, dispersion term, vibrational entropy or narrowing of the gap by vibrations.", "lab_check": {"result": "This kind missed most of the marks that were set before it was compared with measurements. Only its levels passed. The figures are HSE06's, mostly for Si, Ge and GaN, and no gate oxide or silicon nitride was checked.", "levels": "Passed in HSE06 and DD-r²SCAN, and missed in the other two. 55 of 57 were found, and missed by 0.13 eV on average (10% of the gap), and by up to 0.67. DD-r²SCAN's missed by 0.13, HISS's by 0.18 and r²SCAN's by 0.28. Differences within a host missed by 0.14 eV, which is 90% of their mean size, though those over 0.2 eV had the right sign in 93% of pairs. The only three in oxides (Ga₂O₃ and ZnO) were all about 0.4 eV too shallow (34 to 71% of their depth). HSE06's gaps of GaN and AlN are 8% too narrow, and the other hybrids' 5 to 16% too wide. Oxides' gaps may be further off.", "relaxation_energies": "Missed. 20 were too large by 0.17 eV on average (53% of the measured mean), as an offset and not a factor, and the other hybrids' were larger still. In GaN about 0.07 eV of that comes from how the measured ones are defined. Changes within a host were good to 28%, and those over 0.1 eV had the right sign in 96% of pairs. Ten phonon energies were 37% too low, largely as they leave out the ions beyond the cell.", "light": "Missed. All 16 energies were too low, by 0.45 eV on average (17%; DD-r²SCAN's missed by 12% and HISS's by 11%) and by up to 1.3 in ZnO, though changes over 0.2 eV within a host all had the right sign. Ten widths in GaN were within 11% on average, but their order was unreliable.", "cross_sections": "Missed badly. 30 of 44 got a value. The 16 that release under three times their relaxation energy were off by a median factor of 10, and by up to 10⁵. The other 14 were off by a median factor of about 6,000, and by up to 10¹⁰ or more, nearly all too low, as were all 7 at attractive centres.", "barriers": "Missed. The cross-sections' own had a value for only 11, which missed by 0.02 eV on average, or as much as their size. Of the 16 classical barriers on the curves, 8 were under 0.1 eV, and the rest were 0.12 to 2.3 eV. So a high barrier or a small cross-section here doesn't show that the real capture is slow."}, "known_error": "A random sample, of 69 levels of 25 defects, was repeated in HSE06 in a cell about twice as large, at one k-point. In gaps over 2 eV the levels moved by 0.3% of the gap on average, the relaxation energies by 1.5% of their mean and the barriers by 5% of theirs. In narrower gaps those were 1.3%, 7% and 27%, the last mostly in a few cases. Cross-sections typically moved under twofold, but at worst by over 10⁵ (in Ge). By the later, fuller set of those repeats, about one in nine distances between the minima, and one in seven Huang–Rhys factors, moved by 10% or more. Searching 26 crossings in all coordinates changed their barriers by about 20% of their mean, and lowered 5 by over 0.1 eV. In a small cell, VASP's HSE06 repeated 172 sums of the two relaxation energies to 0.3% of their mean in the wider gaps, and to 0.5% in the narrower. In one more it ended in another electronic state, and was 55% higher. A barrier that rests on an extended curve is rough. Searching 61 defects again, with three times the random moves, found a lower state at 7 of their 183 stable charges (4%).", "definitions": "Q is the mass-weighted distance along the straight line from the higher charge's minimum (x = 0) to the lower's (x = 1). A charge's relaxation energy is its energy at the other's structure above its own minimum. Its phonon energy is from the cell's curvature along Q about that minimum, and its Huang–Rhys factor counts the phonons in its relaxation. A barrier on the curves is the least classical energy at which the two states meet, with the carrier at its band's edge. Tunnelling or a crossing off the line can make a real activation energy far lower, and a repulsive centre's field adds to it. Marcus's is (released − λ)²/4λ, for the mean relaxation energy λ, where the two are within twofold. A capture is inverted if it releases more than the final charge's relaxation energy. Light's energies are vertical ones, between the level and that band's edge. They're given where they lie in the gap and both charges keep the carrier on the defect, and don't show that it glows. A width is at half height, for a Gaussian. It takes one vibration along the line for all those in the cell, and so is narrower than they would give wherever soft and stiff ones both take part. A cross-section is for direct capture by many phonons alone, into one final structure, and is the coefficient over √(3kT/m), with the density-of-states mass. It leaves out capture through excited or hydrogen-like states, other vibrations, Auger capture and light, so a real one can be far larger. The carrier is taken to be in its band, though many oxides trap holes by themselves. A host's atom between the sites, with an empty site beside it, has sometimes just swung aside by about 1 Å, with its bonds whole. A small v is a vacancy.", "notes_with_values_in_HSE06_unless_they_name_another_method": ["In this host HSE06 traps a hole with no defect, about 0.11 eV from its band's edge. So a defect binds one only by as much as its level is deeper than that.", "Some of these results are doubtful; see the notes after them."], "band_gap_eV": {"HSE06": 5.72, "DD-r²SCAN": 6.58, "HISS": 6.58, "r²SCAN": 4.59}, "level_above_valence_band_eV": {"HSE06": 1.06, "DD-r²SCAN": 1.51, "HISS": 1.51, "r²SCAN": 0.4}, "distance_between_the_minima_u½Å": {"HSE06": 3.1, "DD-r²SCAN": 3.16, "HISS": 3.22, "r²SCAN": 3.04}, "longest_move_of_an_atom_Å": {"HSE06": 0.32, "DD-r²SCAN": 0.31, "HISS": 0.31, "r²SCAN": 0.3}, "part_of_each_relaxation_energy_from_ions_beyond_the_cell_eV": 0.28, "states": [{"charge": -1, "net_spin_μB": 1, "structure_in_HSE06": "One Ca lies on a 7-fold site of Hf, with 7 O at 2.18 to 2.53 Å. One Ti lies on a 7-fold site of Hf, with 6 O at 1.84 to 2.16 Å. Those two atoms are 3.89 Å apart.", "relaxation_is_a_rough_one_from_an_extended_curve_in": "HSE06, DD-r²SCAN and r²SCAN", "relaxation_energy_eV": {"HSE06": 1.23, "DD-r²SCAN": 1.3, "HISS": 1.38, "r²SCAN": 0.87}, "phonon_energy_meV": {"HSE06": 31, "DD-r²SCAN": 31, "HISS": 31, "r²SCAN": 27}, "Huang_Rhys_factor": {"HSE06": 33.0, "DD-r²SCAN": 37.0, "HISS": 39.0, "r²SCAN": 25.0}}, {"charge": -2, "net_spin_μB": 0, "structure_in_HSE06": "One Ca lies on a 7-fold site of Hf, with 7 O at 2.20 to 2.42 Å. One Ti lies on a 7-fold site of Hf, with 7 O at 1.76 to 2.60 Å. Those two atoms are 3.77 Å apart.", "relaxation_energy_eV": {"HSE06": 1.59, "DD-r²SCAN": 1.53, "HISS": 1.57, "r²SCAN": 1.28}, "phonon_energy_meV": {"HSE06": 34, "DD-r²SCAN": 33, "HISS": 33, "r²SCAN": 31}, "Huang_Rhys_factor": {"HSE06": 42.0, "DD-r²SCAN": 42.0, "HISS": 43.0, "r²SCAN": 36.0}}], "electron_capture": {"reaction": "Ca_Hf–Ti_Hf(-1) + e⁻ → Ca_Hf–Ti_Hf(-2)", "centre": "repulsive", "energy_released_eV": {"HSE06": 4.66, "DD-r²SCAN": 5.07, "HISS": 5.06, "r²SCAN": 4.19}, "barrier_on_the_curves_eV": {"HSE06": 1.32, "DD-r²SCAN": 1.92, "HISS": 1.86, "r²SCAN": 1.53}, "Marcus's_barrier_eV": {"HSE06": 1.88, "DD-r²SCAN": 2.35, "HISS": 2.18, "r²SCAN": 2.25}, "emitted_light_eV": {"HSE06": 3.07, "DD-r²SCAN": 3.54, "HISS": 3.49, "r²SCAN": 2.91}, "its_width_at_0_K_eV": {"HSE06": 0.63, "DD-r²SCAN": 0.61, "HISS": 0.61, "r²SCAN": 0.56}, "absorbed_light_that_frees_the_carrier_eV": {"HISS": 6.44}, "direct_multiphonon_cross_section_at_300_K_cm²": {"HSE06": "under 1e-24", "DD-r²SCAN": "under 1e-24", "HISS": "under 1e-24", "r²SCAN": "under 1e-24"}, "in_HSE06": {"coupling_eV_per_u½Å": 0.011, "coupling_taken_at": "Ca_Hf–Ti_Hf(-1)", "Sommerfeld_factor_at_300_K": 0.009}}, "hole_capture": {"reaction": "Ca_Hf–Ti_Hf(-2) + h⁺ → Ca_Hf–Ti_Hf(-1)", "centre": "attractive", "energy_released_eV": {"HSE06": 1.06, "DD-r²SCAN": 1.51, "HISS": 1.51, "r²SCAN": 0.4}, "barrier_rests_on_an_extended_curve_in": "HSE06, DD-r²SCAN, HISS and r²SCAN", "barrier_on_the_curves_eV": {"HSE06": 0.01, "DD-r²SCAN": 0.01, "HISS": 0.0, "r²SCAN": 0.08}, "Marcus's_barrier_eV": {"HSE06": 0.02, "DD-r²SCAN": 0.0, "HISS": 0.0, "r²SCAN": 0.11}, "emitted_light_eV": {"HISS": 0.13}, "absorbed_light_that_frees_the_carrier_eV": {"HSE06": 2.65, "DD-r²SCAN": 3.04, "HISS": 3.09, "r²SCAN": 1.67}, "doubts_on_the_cross_section": "A value over 1.4e-14 cm² passes what s-wave scattering allows at 300 K, so it only shows that the capture is very fast.", "direct_multiphonon_cross_section_at_300_K_cm²": {"HSE06": 3.8e-14, "DD-r²SCAN": 4.1e-14, "HISS": 4.9e-14, "r²SCAN": 3.4e-15}, "its_range_among_the_hybrids_in_decades": 0.1, "in_HSE06": {"coupling_eV_per_u½Å": 0.0068, "coupling_taken_at": "Ca_Hf–Ti_Hf(-1)", "Sommerfeld_factor_at_300_K": 30.0, "coefficient_at_300_K_cm³_per_s": 2.5e-07, "cross_section_cm²": {"150 K": 8.6e-14, "450 K": 2.3e-14}, "its_activation_energy_near_300_K_eV": -0.03}}, "agreement_between_methods": {"the_level_lies": {"in the gap's lower half": "HSE06, DD-r²SCAN, HISS and r²SCAN"}, "the_lower_barrier_on_the_curves_is": {"the hole's": "HSE06, DD-r²SCAN, HISS and r²SCAN"}, "the_electron's_capture_is": {"inverted": "HSE06, DD-r²SCAN, HISS and r²SCAN"}, "the_hole's_capture_is": {"not inverted": "HSE06 and r²SCAN", "inverted": "DD-r²SCAN and HISS"}, "range_of_λ_among_the_hybrids_as_percent_of_its_mean": 5}, "atoms_in_HSE06": {"orbital_that_takes_the_carrier": "By Löwdin's projections at x = 0.5 and one k-point, which can make like atoms differ, it has 49% on O13 (mostly p) and 28% on O2 (mostly p), and 5% on the half of the atoms that is furthest from the defect.", "bonds_and_near_distances_that_change_most_Å_from_-1_to_-2": ["O2–O13 2.16 → 2.48", "O4–Ti1 2.041 → 2.281", "O2–Ca1 2.528 → 2.290", "O13–Ti1 2.780 → 2.597", "O2–Ti1 1.860 → 1.759", "Hf2–O13 2.143 → 2.050", "O1–Ti1 1.835 → 1.903"], "columns": "atom | place at x = 0, in Å from the defect's middle | move to x = 1, in Å | moments at x = 0 and 1, in μB | Bader charges likewise", "nearest_atoms": ["Ca1 | -1.38 1.33 0.31 | -0.04 0.02 0.00 | 0.01 0.00 | 1.60 1.59", "Ti1 | 1.38 -1.33 -0.31 | -0.05 0.16 0.14 | -0.01 0.00 | 2.43 2.40", "O1 | -0.22 -2.23 -0.40 | 0.00 -0.02 -0.01 | 0.01 0.00 | -1.27 -1.31", "O2 | 0.80 0.11 0.70 | -0.31 0.03 -0.07 | 0.38 0.00 | -1.07 -1.22", "O3 | 0.69 -0.54 -1.97 | 0.01 0.00 0.00 | 0.01 0.00 | -1.32 -1.33", "O4 | 2.50 -2.71 -1.32 | 0.03 -0.03 -0.01 | 0.00 0.00 | -1.39 -1.40", "O5 | 2.10 -2.50 1.23 | -0.04 -0.02 0.01 | 0.01 0.00 | -1.39 -1.39", "O6 | 2.98 -0.10 -1.06 | -0.04 0.00 0.03 | 0.00 0.00 | -1.40 -1.40", "O7 | -0.23 3.03 -0.44 | -0.01 0.02 0.00 | 0.00 0.00 | -1.35 -1.35", "O8 | -2.17 -0.15 -1.18 | -0.02 0.00 0.00 | 0.00 0.00 | -1.41 -1.40", "O9 | -0.64 2.09 2.32 | 0.01 0.01 0.00 | 0.00 0.00 | -1.35 -1.36", "O10 | -2.62 -0.21 1.56 | -0.02 0.00 0.01 | 0.00 0.00 | -1.40 -1.40", "O11 | -3.10 2.60 1.39 | -0.02 0.01 0.01 | 0.00 0.00 | -1.41 -1.41", "O12 | -2.65 2.53 -1.38 | -0.01 0.01 -0.01 | 0.00 0.00 | -1.40 -1.41", "O13 | 2.72 0.05 1.69 | 0.02 -0.06 -0.03 | 0.53 0.00 | -1.03 -1.38", "Hf1 | 1.00 1.04 2.61 | 0.03 -0.05 -0.09 | 0.00 0.00 | 2.75 2.76", "Hf2 | 3.22 -1.61 2.95 | 0.01 0.06 -0.03 | 0.01 0.00 | 2.76 2.76"]}, "curves_in_HSE06": {"columns": "x | Q in u½Å | the cell's energy in eV above its own minimum, of Ca_Hf–Ti_Hf(-1) | of Ca_Hf–Ti_Hf(-2). Brackets mark a point that the curve leaves out, as one charge's electrons are changing their state there or before it, and a dash one that wasn't obtained.", "points": ["-1.34 | -4.15 | 2.632 | (7.622)", "-1.02 | -3.16 | 1.427 | 5.623", "-0.70 | -2.16 | 0.624 | 3.888", "-0.36 | -1.13 | 0.160 | 2.465", "0.00 | 0.00 | 0.000 | 1.303", "0.25 | 0.77 | 0.067 | 0.727", "0.50 | 1.55 | 0.257 | 0.322", "0.75 | 2.32 | 0.543 | 0.080", "1.00 | 3.10 | (0.724) | 0.000", "1.33 | 4.12 | (0.864) | 0.142", "1.68 | 5.19 | (1.317) | 0.607", "2.02 | 6.26 | (2.103) | 1.411", "2.37 | 7.34 | (3.285) | 2.614"]}, "repeats": {"HSE06_in_96_sites_at_one_k_point": {"note": "A relaxation energy is a rough one, from an extended curve.", "level_above_valence_band_eV": 1.1, "distance_u½Å": 3.17, "relaxation_energies_eV": [1.23, 1.56], "barriers_eV": {"electron": 1.39, "hole": 0.0}}, "HSE06_in_288_sites_at_one_k_point": {"note": "A relaxation energy is a rough one, from an extended curve.", "level_above_valence_band_eV": 1.07, "distance_u½Å": 3.21, "relaxation_energies_eV": [1.23, 1.59], "barriers_eV": {"electron": 1.32, "hole": 0.01}, "cross_sections_at_300_K_cm²": {"electron": "under 1e-24", "hole": 1e-13}}}, "host_crystal": {"primitive_cell_Å": ["5.1136 0.0000 -0.0068", "0.0000 5.1816 0.0000", "-0.8647 0.0000 5.2237"], "supercell_matrix": [[-1, 2, -1], [1, 2, 1], [2, -1, -1]], "nearest_image_Å": 12.4, "means_over_directions_in_r²SCAN": {"optical_permittivity": 4.55, "static_permittivity": 17.6, "mean_longitudinal_optical_phonon_meV": 83}, "masses_of_one_band_and_valley_in_HSE06": {"electron": {"density_of_states": 1.6, "harmonic_mean": 1.3}, "hole": {"density_of_states": 3.1, "harmonic_mean": 2.7}}}, "notes_on_the_results": {"notes_with_values_in_HSE06_unless_they_name_another_method": ["Ca_Hf–Ti_Hf(-1) is never the lowest charge (a negative U), by at least 0.23 eV: 0 and -2 are equal at 1.29 eV from the valence band's edge."]}, "run_times": ["HSE06 relaxation and search for lower electronic states in our DFT code, 3 runs (144 atoms): 34 to 48 s each on one H100.", "HSE06 in our DFT code: both charges' relaxations, the points of both curves, and the searches for lower electronic states, 3 runs (96 to 288 atoms): 181 to 889 s each on one H100.", "HSE06 relaxation of the perfect supercell, and band edges in the primitive cell, in our DFT code, 3 runs (96 to 288 atoms): 12 to 42 s each on one H200.", "HSE06 electron–phonon couplings with the band edges in our DFT code, 2 runs (144 to 288 atoms): 114 to 633 s each on one H100.", "DD-r²SCAN in our DFT code: both charges' relaxations, the points of both curves, and the searches for lower electronic states (144 atoms): 407 s on one H100.", "DD-r²SCAN relaxation of the perfect supercell, and band edges in the primitive cell, in our DFT code (144 atoms): 17 s on one H200.", "HISS in our DFT code: both charges' relaxations, the points of both curves, and the searches for lower electronic states (144 atoms): 432 s on one H100.", "HISS relaxation of the perfect supercell, and band edges in the primitive cell, in our DFT code (144 atoms): 49 s on one H200.", "r²SCAN in our DFT code: both charges' relaxations, the points of both curves, and the searches for lower electronic states (144 atoms): 2,841 s on 32 vCPUs (Intel Xeon Platinum 8259CL).", "r²SCAN relaxation of the perfect supercell, and band edges in the primitive cell, in our DFT code (144 atoms): 20 s on 32 vCPUs (AMD EPYC)."]}